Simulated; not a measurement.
{"formula": "CsPuI6", "space_group": "P-1", "property": "magnetic ground state among collinear orders", "method": {"name": "r²SCAN+U (U = 1 eV on Pu)", "program": "dft", "known_error": "Our tests don't give its error for the magnetic order of a compound of Np or Pu, and it can choose the wrong order, or give one to a crystal that really has none."}, "notes": ["The moments are spins alone, and a site's is that within a sphere whose radius is about 0.4 of its atom's shortest bond.", "A label such as I3 counts that element's sites, in the structure's order.", "The values with spin–orbit coupling rest on a further run, with no atom moved and the spins started along c. All the others leave it out. A small change in an actinide's spin doesn't show that the coupling matters little.", "The moments on plutonium are the spins alone, without the orbital moment, which opposes the spin and is usually as large or larger. The real moments on plutonium, and their order, may be quite different, or they may vanish."], "caution": "Some of these results are doubtful; see the notes after them.", "structure": {"cell": {"a": 7.009, "b": 7.446, "c": 7.829, "alpha": 100.39, "beta": 96.12, "gamma": 99.78}, "sites": [["Cs", "1a", 0, 0, 0], ["Pu", "1h", 0.5, 0.5, 0.5], ["I", "2i", 0.1843, 0.2492, 0.6239], ["I", "2i", 0.2168, 0.5587, 0.2068], ["I", "2i", 0.4335, 0.8244, 0.7562]], "relaxed_in": "r²SCAN+U (U = 1 eV on Pu)", "starting_structure": "a calculated one from the Alexandria database"}, "values": {"magnetic_order": "antiferromagnetic", "kind_of_order_is_decided_in_this_method": true, "net_moment_μB_per_formula_unit": 0.0, "site_moments_μB": {"Pu": [4.44, -4.44], "I3": [0.1, -0.1], "I1": [0.22, -0.22], "I2": [0.22, -0.22]}, "with_spin_orbit": {"sizes_of_spin_moments_μB": {"Pu": 4.2, "I": {"from": 0.09, "to": 0.19}}}, "without_it_on_the_same_k_points": {"sizes_of_spin_moments_μB": {"Pu": 4.44, "I": {"from": 0.1, "to": 0.23}}}, "list_of_orders": [{"order": "the ground state's order (spins opposed in half of the Pu–Pu pairs at 7.23 Å and none at 7.73 Å)", "energy_meV_per_magnetic_atom": -2.9}, {"order": "spins opposed in half of the Pu–Pu pairs at 7.23 Å and all at 7.73 Å", "energy_meV_per_magnetic_atom": -2.5}, {"order": "parallel spins", "energy_meV_per_magnetic_atom": 0}, {"order": "spins opposed in none of the Pu–Pu pairs at 7.23 Å and all at 7.73 Å", "energy_meV_per_magnetic_atom": 9.2}, {"order": "spins opposed in all of the Pu–Pu pairs at 7.23 Å and none at 7.73 Å", "energy_meV_per_magnetic_atom": 24}]}, "ground_state": {"method": "r²SCAN+U", "program": "dft", "energy_above_hull_meV_per_atom": 142}, "notes_on_the_results": {"notes": ["By their coarse meshes of k-points, the list's energies can be several meV off.", "The crystal's relaxation began in space group R-3m with 8 atoms in the primitive cell, and didn't keep that symmetry.", "Spins are parallel out to 7.01 Å, and opposed in all of the Pu–Pu pairs at 7.45 Å and in none at 7.83 Å. The spins form alternating (010) layers, 7.2 Å apart. With its spins parallel, the net moment is 3.26 μB per formula unit, which counts the spin outside the spheres too.", "This is the lowest state found from seven collinear starts. The list's distances and energies, per Pu, are from rougher runs with fewer k-points, on the structure relaxed from parallel spins. With the two compared states relaxed and with the full k-points, this state lies 10.4 meV per Pu below parallel spins. The list leaves out further states, from +11.0 up.", "The electrons with a U may settle in several states, and this is the lowest that a search found in this cell. The orbitals with a U have less symmetry than the starting structure, and the atoms were free to follow. An order of f orbitals can distort a crystal far more here than it really does."]}}